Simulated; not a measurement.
{"formula": "MoS2", "space_group": "P6_3/mmc", "property": "a dopant's or impurity's charge states, levels and formation energy", "of": {"defect": "C on S's site"}, "series": ["Guests on S's site in MoS2 (P6_3/mmc)", "C on S's site in different crystals"], "results": {"r²SCAN+rVV10": {"method": {"name": "r²SCAN+rVV10 supercell at one k-point, searched from several starting structures in PBEsol, corrected for its size, and set against HSE06's band edges, with the energies of the states that are stable or nearly so from a larger supercell of 114 atoms at four k-points", "program": "VASP 6.6.1 for the supercells and the alignment of the band edges, and our DFT code for the host's permittivities, gap in HSE06 and competing phases, with our own scripts for the search, the relaxations and the size correction", "known_error": "As it's run here, against 16 measured levels of s and p elements on a site (12 in Si or Ge), this method was 0.09 eV off on average, or 7% of the gap (34% at worst), where guessing mid-gap is 31% off. That passed our mark. It gave no value for 2 more. The tests of the method as it's run here weren't blind: the calculation, and our rules for which values count, were refined after results on those cases had been seen, though nothing was fitted to them. Formation energies were checked only for 8 interstitial 3d metals in Si, and were 0.43 eV (16%) from measured ones on average, and mostly too low.", "formation_energies": "They are VASP's, all raised by 0.03 eV, which is our DFT code's difference from it on single points at a charge of −1, each with its own elements. That is because VASP's PAW files here are lighter."}, "values": {"host_band_gap_in_HSE06_eV": 1.48, "stable_charges": [0, -1], "further_charges_may_be_stable": true, "transition_levels": [{"charges": "0/-1", "above_valence_band_eV": 0.68, "below_conduction_band_eV": 0.8}], "formation_energy_with_fermi_level_at_valence_band_top_eV": {"0": 2.59, "-1": 3.26, "-2": 4.79}, "formation_energy_with_fermi_level_in_mid_gap_eV": 2.52, "growth_for_these_energies": {"favours_the_defect": "most", "chemical_potentials_from_elements_at_0_K_eV": {"C": 0.0, "S": -1.3}, "in_equilibrium_with": ["elemental C", "solid MoC from the Materials Project"]}, "unpaired_electrons": {"0": 0, "-1": 1}, "capture_of_a_carrier": {"check_of_the_relaxation_energy": {"method": "r²SCAN+rVV10 in VASP, on its own structures, corrected for each cell's size", "in_the_first_supercell_at_one_k_point_eV": 0.09, "in_114_atoms_with_four_k_points_eV": 0.1}, "charge_before": 0, "captures": "electron", "zero_phonon_line_eV": 0.8, "relaxation_energy_eV": 0.09, "mean_phonon_energy_meV": 57, "huang_rhys_factor": 1.7, "classical_barrier_to_nonradiative_capture_eV": 1.35, "emission_peak_if_radiative_eV": 0.71, "emission_width_at_300_K_eV": 0.19}}, "bader_charges": {"method": "Bader's partition of r²SCAN+rVV10's density in our DFT code, on VASP's structures and spins, in units of e. They are usually much smaller than formal charges.", "by_the_cell's_charge": {"0": {"guest": -0.92, "atom_that_it_replaces": -0.66, "nearest_neighbours": [{"element": "Mo", "count": 3, "mean_charge": 1.39, "in_the_perfect_crystal": 1.32}]}, "−1": {"guest": -0.96, "atom_that_it_replaces": -0.66, "nearest_neighbours": [{"element": "Mo", "count": 3, "mean_charge": 1.37, "in_the_perfect_crystal": 1.32}]}}}, "second_code": {"method": "Our DFT code repeated the stable states in r²SCAN+rVV10 as single points on VASP's structures and spins, with its own PAW files and its own energies of the elements. It then searched each for a lower electronic state, with the spin free and the atoms held. The structures, the band edges, any change in a larger supercell and any hydrogen-like estimate are taken from the first calculation, so those aren't checked.", "levels_above_valence_band": {"(0/−1)": {"VASP_eV": 0.68, "dft_eV": 0.67, "difference_as_percent_of_the_gap": -0.2}}, "formation_energy_from_the_elements_in_mid_gap": {"VASP_eV": 3.79, "dft_eV": 3.83, "difference_as_percent": 0.9}, "search_by_charge": {"0": "It found no state more than 0.05 eV lower.", "−1": "It found no state more than 0.05 eV lower."}}, "g0w0": {"method": "Our DFT code ran G₀W₀ from r²SCAN, without spin–orbit coupling, on the host's own cell, with a k-mesh of 5×5×2, and on the defect's closed shells, with the supercell's 54 sites and one k-point. A closed shell's quasiparticle gives the level with the atoms held, and our own code corrects that for the cell's size, taking its charge as a point. It also adds the change that treating the layers as dielectric slabs makes to r²SCAN+rVV10's level in that cell. VASP's energy of the relaxation that follows is added where an electron leaves, and subtracted where one arrives. A level that takes several electrons at once is the mean of its steps. These levels weren't converged in the cell's size or checked against measurements, and a d or f level can depend strongly on the functional from which G₀W₀ starts.", "host's_gap_eV": 1.41, "levels": {"(0/−1)": {"r²SCAN+rVV10's_level_as_percent_of_HSE06's_gap": 46, "G₀W₀'s_level_above_its_valence_band_eV": 0.67, "as_percent_of_its_gap": 47, "steps": [{"from_charge": 0, "to_charge": -1, "G₀W₀'s_level_with_the_atoms_held_eV": 0.8, "r²SCAN+rVV10's_relaxation_energy_eV": 0.09, "change_in_a_larger_supercell_eV": -0.04}]}}}}, "HSE06": {"method": {"name": "HSE06 supercell at one k-point, with the atoms relaxed from where r²SCAN+rVV10 left them after a search in PBEsol, and corrected for its size, with r²SCAN+rVV10's changes of energy in a larger supercell of 114 atoms at four k-points", "program": "Our DFT code, after the semilocal runs in VASP 6.6.1, with our own scripts for the search, the relaxations and the size correction", "known_error": "As it's run here, against 18 measured levels of s and p elements on a site (13 in Si or Ge), this method was 0.08 eV off on average, or 9% of the gap (36% at worst), and mostly too high, where guessing mid-gap is 32% off. That passed our mark. The tests of the method as it's run here weren't blind: the calculation, and our rules for which values count, were refined after results on those cases had been seen, though nothing was fitted to them."}, "values": {"host_band_gap_eV": 1.35, "stable_charges": [0, -1], "further_charges_may_be_stable": true, "transition_levels": [{"charges": "0/-1", "above_valence_band_eV": 0.59, "below_conduction_band_eV": 0.76}], "capture_of_a_carrier": {"check_of_the_relaxation_energy": {"method": "r²SCAN+rVV10 in VASP, on its own structures, corrected for each cell's size", "in_the_first_supercell_at_one_k_point_eV": 0.09, "in_114_atoms_with_four_k_points_eV": 0.1}, "charge_before": 0, "captures": "electron", "zero_phonon_line_eV": 0.76, "relaxation_energy_eV": 0.1, "mean_phonon_energy_meV": 56, "huang_rhys_factor": 1.8, "classical_barrier_to_nonradiative_capture_eV": 1.08, "emission_peak_if_radiative_eV": 0.66, "emission_width_at_300_K_eV": 0.2}}}, "DD-RSH-CAM": {"method": {"name": "DD-RSH-CAM supercell at one k-point, with the atoms relaxed from where r²SCAN+rVV10 left them after a search in PBEsol, and corrected for its size, with r²SCAN+rVV10's changes of energy in a larger supercell of 114 atoms at four k-points", "program": "Our DFT code, after the semilocal runs in VASP 6.6.1, with our own scripts for the search, the relaxations and the size correction", "known_error": "As it's run here, against 16 measured levels of s and p elements on a site (13 in Si or Ge), this method was 0.10 eV off on average, or 10% of the gap (42% at worst), and mostly too high, where guessing mid-gap is 31% off. That passed our mark. It gave no value for 2 more. The tests of the method as it's run here weren't blind: the calculation, and our rules for which values count, were refined after results on those cases had been seen, though nothing was fitted to them."}, "values": {"host_band_gap_eV": 1.38, "stable_charges": [0, -1], "further_charges_may_be_stable": true, "transition_levels": [{"charges": "0/-1", "above_valence_band_eV": 0.63, "below_conduction_band_eV": 0.75}]}}}, "formation_energy_from_the_elements_in_mid_gap": {"about": "The guest comes from its element at 0 K, and any atom that it replaces returns to its own, so no compound limits their chemical potentials. The Fermi level is in the middle of HSE06's gap, and each method has its own lowest charge there. The elements have r²SCAN's structures and magnetic orders in each method, but for weak moments and moves worth under 0.05 eV, and any change that r²SCAN found in a larger supercell is added in each. Unless it's noted otherwise, the r²SCAN and rev-vdW-DF2 values are VASP's, shifted by our DFT code's difference from it on single points in r²SCAN. The HSE06 value comes from the same code and supercells as its levels, with no dispersion forces. The rev-vdW-DF2 value comes from single points in VASP on r²SCAN's structures and spins, at each charge within 0.5 eV of the lowest in r²SCAN. HSE06's and rev-vdW-DF2's formation energies haven't been checked against measurements.", "r²SCAN+rVV10": {"program": "VASP, shifted towards our DFT code", "charge": -1, "energy_eV": 3.83}, "HSE06": {"program": "our DFT code", "charge": -1, "energy_eV": 3.83, "by_charge_with_fermi_level_at_valence_band_top_eV": {"0": 3.92, "−1": 4.51}}, "rev-vdW-DF2": {"program": "VASP, shifted towards our DFT code", "charge": -1, "energy_eV": 3.78}, "agreement": {"on_the_sign": "they agree", "spread_eV": 0.05, "spread_as_percent_of_the_mean_size": 1}}, "explaining_quantities": {"about": "These are for the first supercell, and the charges that came out stable, except those whose energy is only an estimate. Each functional relaxes from the last one's structure, and stops once it's predicted to gain under 8 meV more (16 in r²SCAN, after its first step), so distances may be a few hundredths of an Å off its own minimum, or still the last one's. One k-point can split bonds that should be equal, by as much as 6% for a soft centre in a narrow gap, and so a splitting of that size doesn't show a real distortion. A guest's move off its site may be false too. Orbitals are Kohn–Sham ones at the supercell's one k-point, which misses the band edges, and count from that functional's own valence-band top with no correction for the cell's charge, so they aren't transition levels. The nearest atoms needn't all be bonded.", "host_band_edges_on_r²SCAN+rVV10's_structure_with_the_mean_potentials_aligned": {"r²SCAN+rVV10": {"valence_band_top_eV": 0.0, "conduction_band_bottom_eV": 1.02}, "HSE06": {"valence_band_top_eV": -0.29, "conduction_band_bottom_eV": 1.19}}, "host_static_permittivity_in_r²SCAN_principal_values": [5.8, 14.8, 14.8], "r²SCAN+rVV10": {"moments_and_shares": "within VASP's atomic spheres", "nearest_atoms_of_the_replaced_atom_Å": {"Mo": [2.4, 2.4, 2.4]}, "by_charge": {"0": {"no_atom_moved_in_this_functional": true, "nearest_atoms_Å": {"Mo": [2.0, 2.02, 2.03]}, "guest_off_its_site_Å": 0.61, "largest_move_of_a_host_atom_Å": 0.08, "the_cell's_moment_μB": 0, "highest_filled_orbital": {"eV": -0.41, "percent_on_the_guest": 2}, "lowest_empty_orbital": {"eV": 0.51, "percent_on_the_guest": 18}}, "-1": {"no_atom_moved_in_this_functional": true, "nearest_atoms_Å": {"Mo": [2.03, 2.03, 2.06]}, "guest_off_its_site_Å": 0.54, "largest_move_of_a_host_atom_Å": 0.1, "the_cell's_moment_μB": 1, "moment_on_the_guest_μB": 0.28, "highest_filled_orbital": {"eV": 0.45, "percent_on_the_guest": 14}, "lowest_empty_orbital": {"eV": 1.13, "percent_on_the_guest": 12}}}}, "HSE06": {"moments_and_shares": "Hirshfeld's and Voronoi's, in our DFT code", "nearest_atoms_of_the_replaced_atom_Å": {"Mo": [2.39, 2.39, 2.39]}, "by_charge": {"0": {"no_atom_moved_in_this_functional": true, "nearest_atoms_Å": {"Mo": [1.99, 2.02, 2.02]}, "guest_off_its_site_Å": 0.61, "largest_move_of_a_host_atom_Å": 0.08, "the_cell's_moment_μB": 0, "highest_filled_orbital": {"eV": -0.45, "percent_on_the_guest": 3}, "lowest_empty_orbital": {"eV": 0.92, "percent_on_the_guest": 25}}, "-1": {"no_atom_moved_in_this_functional": true, "nearest_atoms_Å": {"Mo": [2.02, 2.03, 2.05]}, "guest_off_its_site_Å": 0.54, "largest_move_of_a_host_atom_Å": 0.1, "the_cell's_moment_μB": 1, "moment_on_the_guest_μB": 0.42, "highest_filled_orbital": {"eV": 0.47, "percent_on_the_guest": 20}, "lowest_empty_orbital": {"eV": 1.61, "percent_on_the_guest": 17}}, "-2": {"is_settled": false, "nearest_atoms_Å": {"Mo": [2.02, 2.02, 2.02]}, "guest_off_its_site_Å": 0.48, "largest_move_of_a_host_atom_Å": 0.13, "the_cell's_moment_μB": 0, "highest_filled_orbital": {"eV": 1.1, "percent_on_the_guest": 21}, "lowest_empty_orbital": {"eV": 1.54, "percent_on_the_guest": 0}}}}, "DD-RSH-CAM": {"moments_and_shares": "Hirshfeld's and Voronoi's, in our DFT code", "nearest_atoms_of_the_replaced_atom_Å": {"Mo": [2.39, 2.39, 2.39]}, "by_charge": {"0": {"no_atom_moved_in_this_functional": true, "nearest_atoms_Å": {"Mo": [1.99, 2.02, 2.02]}, "guest_off_its_site_Å": 0.61, "largest_move_of_a_host_atom_Å": 0.08, "the_cell's_moment_μB": 0, "highest_filled_orbital": {"eV": -0.43, "percent_on_the_guest": 4}, "lowest_empty_orbital": {"eV": 0.96, "percent_on_the_guest": 24}}, "-1": {"no_atom_moved_in_this_functional": true, "nearest_atoms_Å": {"Mo": [2.02, 2.02, 2.05]}, "guest_off_its_site_Å": 0.54, "largest_move_of_a_host_atom_Å": 0.1, "the_cell's_moment_μB": 1, "moment_on_the_guest_μB": 0.42, "highest_filled_orbital": {"eV": 0.47, "percent_on_the_guest": 20}, "lowest_empty_orbital": {"eV": 1.62, "percent_on_the_guest": 18}}, "-2": {"is_settled": false, "nearest_atoms_Å": {"Mo": [2.02, 2.02, 2.02]}, "guest_off_its_site_Å": 0.48, "largest_move_of_a_host_atom_Å": 0.13, "the_cell's_moment_μB": 0, "highest_filled_orbital": {"eV": 1.07, "percent_on_the_guest": 21}, "lowest_empty_orbital": {"eV": 1.56, "percent_on_the_guest": 0}}}}}, "structure": {"host": {"relaxed_in": "r²SCAN+rVV10", "relaxed_by": "our DFT code", "cell": {"a": 3.173, "c": 12.436}, "sites": [["Mo", "2c", "1/3", "2/3", 0.25], ["S", "4f", "1/3", "2/3", 0.6249]], "starting_structure": "a measured one from the Crystallography Open Database"}, "defect_in_r²SCAN+rVV10": {"supercell_vectors_Å": [[9.52, 0.0, 0.0], [4.76, 8.244, 0.0], [0.0, 0.0, 12.436]], "the_16_nearest_atoms_from_the_guest_by_charge_Å": {"0": [["Mo", -1.55, -0.89, 0.9], ["Mo", 1.57, -0.9, 0.91], ["Mo", 0.01, 1.81, 0.92], ["S", 0.0, 0.0, 2.55], ["S", -3.15, 0.01, -0.66], ["S", -1.57, -2.73, -0.67], ["S", 3.15, 0.0, -0.66], ["S", 1.57, 2.73, -0.66], ["S", 1.57, -2.72, -0.67], ["S", -1.57, 2.73, -0.66], ["Mo", 0.01, -3.66, 0.87], ["Mo", -3.17, 1.84, 0.87], ["Mo", 3.19, 1.84, 0.87], ["S", -3.18, 0.01, 2.43], ["S", -1.58, -2.76, 2.43], ["S", 3.19, 0.01, 2.43]], "-1": [["Mo", 1.53, -0.87, 1.01], ["Mo", -1.53, -0.87, 1.01], ["Mo", 0.0, 1.79, 1.02], ["S", -0.01, 0.01, 2.67], ["S", 1.57, -2.71, -0.56], ["S", 3.14, 0.01, -0.56], ["S", -1.58, -2.71, -0.56], ["S", 1.56, 2.73, -0.56], ["S", -3.15, 0.01, -0.56], ["S", -1.57, 2.73, -0.56], ["Mo", 0.0, -3.66, 0.98], ["Mo", 3.18, 1.85, 0.98], ["Mo", -3.18, 1.85, 0.98], ["S", 1.58, -2.74, 2.54], ["S", 3.17, 0.01, 2.54], ["S", -1.59, -2.75, 2.54]]}}}, "notes": {"on all the methods": ["Charges from 0 to −2 were calculated, in a supercell of 54 atoms whose images lie 9.5 Å apart. There, at one mean-value k-point, away from Γ, VASP relaxed 21 defect structures with PBEsol, and then, with r²SCAN+rVV10, the best at each charge that the defect held. A relaxation stops, often at its first step in the second functional, once it is predicted to gain under 4 meV more in the first or 8 meV in the second (16 after its first step), and that gain is counted. One that runs out of steps may have up to 50 meV left. The size correction (after Kumagai and Oba) uses a static permittivity of 5.8 to 14.8 by axis. That correction takes the crystal as uniform, and served for the search's comparisons of sites, structures and spins in PBEsol and r²SCAN+rVV10, and for relaxation energies. For the formation energies and levels it was then replaced, in each functional and supercell, by a like correction for a Gaussian charge in a stack of dielectric slabs, one for each layer, with 0.7 Å of vacuum between them and the same overall permittivities. That includes a dipole across the nearest gap between layers, whose size was matched to the far atoms' potentials. None of the tests against measurements used the slabs. Of the structures in PBEsol, 12 began from random distortions, at charges of 0, −1 and −2. Where PBEsol left other forms near the best there, the lowest few were relaxed in r²SCAN+rVV10 too. That stage found no clearly lower state that is counted.", "Only the nearest neighbours are listed, so longer bonds may be left out.", "Every value leaves out spin–orbit coupling, which in r²SCAN+rVV10 hardly changes the host's gap.", "The host was relaxed with its symmetry kept. On a coarser k-mesh that both codes took, VASP's gap with the supercell's PAW files differs from our DFT code's in HSE06 by +0.013 eV (+0.9%), and in DD-RSH-CAM by +0.011 eV (+0.7%).", "DD-RSH-CAM's share of exact exchange comes from the electronic permittivity in r²SCAN, and wasn't made self-consistent. Fitted to the screening in the random-phase approximation on r²SCAN's bands, its inverse range is 1.39 Å⁻¹.", "The search can still miss a lower structure. In 91 settled defects of a random sample, twelve further random starting structures at each charge that they held lowered the least energy at some Fermi level by over 0.1 eV in 11, in r²SCAN's first supercell. The median of those falls was 0.4 eV (17% of the gap), and the largest 1.9 eV. Counting unstable charges too, 27 of 424 states fell by over 0.1 eV. This record's values include no such further random structures.", "To scale any error here, 0.1 eV is 6.8% of this crystal's gap in HSE06. The tests and other runs of ours that the methods' notes cite mostly used earlier builds of the programs."], "on r²SCAN+rVV10": ["Aligned by the mean electrostatic potential, HSE06's valence-band top lies 0.29 eV below r²SCAN+rVV10's, and its conduction-band bottom 0.17 eV above r²SCAN+rVV10's, whose gap is 1.02 eV with the supercell's settings. Unless it is said below, a deep level stays put while those edges move, so its depth changes by that edge's shift.", "With r²SCAN+rVV10, VASP also relaxed the states that are stable or nearly so in a larger supercell, of 114 atoms whose images lie 13.8 Å apart, and corrected them likewise. That changed their energies by +0.04 eV at 0, 0.00 eV at −1 and −0.03 eV at −2. In that cell they and the perfect crystal were last relaxed with four k-points in place of one, which by itself changed their energies by up to 0.01 eV, except that a state with a trapped or a widely spread carrier kept one, and takes that change from a state without it. The results include those changes, while the structures and the relaxation that follows a capture are the first cell's. Any other charge takes the change of the nearest one that was repeated. Counting from the valence-band top, the first cell alone gave (0/−1) at 0.71 eV.", "Where one more hole or electron leaves the structure and the other spins much as they were, the number of such carriers that are taken to move with their band edge grows by at most one, and beyond the stable charges it doesn't fall. ", "At a charge of −1, with one unpaired electron and 59% of the atoms' spin on one C and two Mo, it has 3 Mo at 2.04 Å, where S had 3 Mo at 2.40 Å, and lies 0.5 Å off the site. At a charge of 0, it has 3 Mo at 2.00 to 2.03 Å, where S had 3 Mo at 2.40 Å, and lies 0.6 Å off the site.", "At a charge of 0 the defect can capture an electron from the conduction-band bottom, which frees 0.80 eV. The atoms then move, by 1.2 amu^½ Å in mass-weighted distance, and give 0.09 eV to phonons, so the emission peaks at 0.71 eV. By the forces that set off that motion, the phonons' mean energy is 57 meV, and so the Huang–Rhys factor is 1.7. That makes the band 0.17 eV wide at half its height in the cold, and 0.19 eV at 300 K. The two states' parabolas cross 1.3 eV up, which is the classical barrier to capture without light. Any error in HSE06's gap passes into these energies. Stiff modes rule the phonons' mean energy, so the Huang–Rhys factor is a lower bound. In our tests of an earlier version of this method in GaN, emission peaks were 0.15 to 0.9 eV too low, or 4 to 26% of its gap.", "Each layer's mean position in its plane was held, since in a supercell one defect can make whole layers slide, as it couldn't in a large crystal. No run was made at a positive charge, since the search stops where PBEsol shows no level of the defect's own for more holes, so such a state isn't ruled out.", "At a charge of −2, where it isn't stable, the last carriers may be the band's own, which only so small a cell holds near the defect.", "The chemical potentials rest on energies at 0 K in r²SCAN+rVV10, by our DFT code, of the elements, the host and any competing phases, each relaxed within its symmetry and searched for lower magnetic states in small cells. Those phases were picked from lists of known and predicted crystals by earlier calculations and learned potentials' estimates, so one may have been missed. Unmeasured cells that seem to be only the host with a little of the guest weren't counted."], "on HSE06": ["Our DFT code then relaxed the perfect cell and three of the defect's structures in HSE06, on the same lattice but without dispersion forces. The perfect cell's atoms moved by up to 0.02 Å, which gained 0.14 eV, and the defect's structures were given the same moves beforehand. The valence-band top and the gap of 1.35 eV are HSE06's by our DFT code for the crystal's own cell, whose atoms were relaxed likewise, but on a k-mesh and with its symmetry kept. That narrowed the gap by 0.13 eV.", "A charge of −2 isn't counted, since its last carriers may belong to the host, and stay near the defect only in so small a cell. But it may be a real state of the defect.", "At each structure's end our DFT code searched for a lower electronic state, with the net spin free. The atoms were held in that search, so it can miss a state that is lower only once they have moved. For the states that count it found none more than 0.03 eV lower.", "With r²SCAN+rVV10, VASP also relaxed the states that are stable or nearly so in a larger supercell, of 114 atoms whose images lie 13.8 Å apart, and corrected them likewise. That changed their energies by +0.04 eV at 0, 0.00 eV at −1 and −0.03 eV at −2. In that cell they and the perfect crystal were last relaxed with four k-points in place of one, which by itself changed their energies by up to 0.01 eV, except that a state with a trapped or a widely spread carrier kept one, and takes that change from a state without it. HSE06 wasn't run in that cell, and its energies at those charges are given the same changes. Any other charge takes the change of the nearest one that was repeated.", "As the Fermi level rises through the gap, the defect's charge seems to go from 0 to −1, then −2. (0/−1) lies 0.59 eV above the valence-band top and 0.76 eV below the conduction-band bottom. (−1/−2) isn't settled, and came out 1.28 eV above the valence-band top and 0.07 eV below the conduction-band bottom. No positive state was found to be stable in the gap.", "Counting from the valence-band top, the study from r²SCAN+rVV10's energies, in HSE06's gap of 1.48 eV on r²SCAN's structure, has (0/−1) at 0.67 eV.", "At a charge of −2, it has 3 Mo at 2.02 Å, where S had 3 Mo at 2.39 Å, and lies 0.5 Å off the site. At a charge of −1, with one unpaired electron and 50% of the atoms' spin on one C and one Mo, it has 3 Mo at 2.03 Å, where S had 3 Mo at 2.39 Å, and lies 0.5 Å off the site. At a charge of 0, it has 3 Mo at 1.99 to 2.02 Å, where S had 3 Mo at 2.39 Å, and lies 0.6 Å off the site.", "The defect's own relaxation in HSE06 gained 0.00 eV at 0, 0.00 eV at −1 and 0.01 eV at −2.", "At a charge of 0 the defect can capture an electron from the conduction-band bottom, which frees 0.76 eV. The atoms then move, by 1.2 amu^½ Å in mass-weighted distance, and give 0.10 eV to phonons, so the emission peaks at 0.66 eV. By the forces that set off that motion, the phonons' mean energy is 56 meV, and so the Huang–Rhys factor is 1.8. That makes the band 0.18 eV wide at half its height in the cold, and 0.20 eV at 300 K. The two states' parabolas cross 1.1 eV up, which is the classical barrier to capture without light. Any error in HSE06's gap passes into these energies. Stiff modes rule the phonons' mean energy, so the Huang–Rhys factor is a lower bound. This hybrid's light, as it's calculated here, wasn't checked against measurement.", "Each layer's mean position in its plane was held, since in a supercell one defect can make whole layers slide, as it couldn't in a large crystal. No run was made at a positive charge, since the search stops where PBEsol shows no level of the defect's own for more holes, so such a state isn't ruled out. That near the conduction-band bottom, and at so high a charge, (−1/−2) may not lie in the gap at all, given the error of the correction for the cell's size."], "on DD-RSH-CAM": ["Our DFT code then relaxed the perfect cell and three of the defect's structures in DD-RSH-CAM, on the same lattice but without dispersion forces. The perfect cell's atoms moved by up to 0.02 Å, which gained 0.14 eV, and the defect's structures were given the same moves beforehand. The valence-band top and the gap of 1.38 eV are DD-RSH-CAM's by our DFT code for the crystal's own cell, whose atoms were relaxed likewise, but on a k-mesh and with its symmetry kept. That narrowed the gap by 0.11 eV. DD-RSH-CAM's share of exact exchange falls from 100% at short range to 8% at long range, which is the inverse of the crystal's electronic permittivity, and is half way between at 0.3 Å. Where a band edge is made of d levels whose shell isn't full, DD-RSH-CAM's gap can be far too wide: by 1 to 3 eV in the monoxides from MnO to NiO (Liu et al., 2020, J. Phys.: Condens. Matter 32, 015502). In our tests it is 0.7 eV too wide in TiO₂, whose shell is empty, and in LiCoO₂, whose cobalt has no moment, it is 6.5 eV where HSE06 gives 4.2.", "A carrier is widely spread in the hybrid. Such an electron's level is less sure. The levels beside a charge of −2 aren't settled.", "A charge of −2 isn't counted, since its last carriers are probably the band's own, which only so small a cell holds near the defect.", "At each structure's end our DFT code searched for a lower electronic state, with the net spin free. The atoms were held in that search, so it can miss a state that is lower only once they have moved. For the states that count it found none more than 0.03 eV lower.", "With r²SCAN+rVV10, VASP also relaxed the states that are stable or nearly so in a larger supercell, of 114 atoms whose images lie 13.8 Å apart, and corrected them likewise. That changed their energies by +0.04 eV at 0, 0.00 eV at −1 and −0.03 eV at −2. In that cell they and the perfect crystal were last relaxed with four k-points in place of one, which by itself changed their energies by up to 0.01 eV, except that a state with a trapped or a widely spread carrier kept one, and takes that change from a state without it. DD-RSH-CAM wasn't run in that cell, and its energies at those charges are given the same changes. Any other charge takes the change of the nearest one that was repeated.", "As the Fermi level rises through the gap, the defect's charge seems to go from 0 to −1, then −2. (0/−1) lies 0.63 eV above the valence-band top and 0.75 eV below the conduction-band bottom. (−1/−2) isn't settled, and came out 1.31 eV above the valence-band top and 0.07 eV below the conduction-band bottom. No positive state was found to be stable in the gap.", "Counting from the valence-band top, the study from r²SCAN+rVV10's energies, in HSE06's gap of 1.5 eV, has (0/−1) at 0.67 eV. That puts (0/−1) 0.80 eV below HSE06's conduction-band bottom.", "At a charge of −2, it has 3 Mo at 2.02 Å, where S had 3 Mo at 2.39 Å, and lies 0.5 Å off the site. At a charge of −1, with one unpaired electron and 50% of the atoms' spin on one C and one Mo, it has 3 Mo at 2.03 Å, where S had 3 Mo at 2.39 Å, and lies 0.5 Å off the site. At a charge of 0, it has 3 Mo at 1.99 to 2.02 Å, where S had 3 Mo at 2.39 Å, and lies 0.6 Å off the site.", "The defect's own relaxation in DD-RSH-CAM gained 0.00 eV at 0, 0.00 eV at −1 and 0.01 eV at −2. At a charge of −2 a carrier has a wide orbital, which in so small a cell gains up to 0.16 eV too much by exchange with itself, so it may be bound that much less.", "At a charge of 0 the defect can capture an electron from the conduction-band bottom, which frees 0.75 eV. The atoms then move, by 1.2 amu^½ Å in mass-weighted distance, and give 0.10 eV to phonons, so the emission peaks at 0.65 eV. By the forces that set off that motion, the phonons' mean energy is 55 meV, and so the Huang–Rhys factor is 1.7. That makes the band 0.17 eV wide at half its height in the cold, and 0.19 eV at 300 K. The two states' parabolas cross 1.1 eV up, which is the classical barrier to capture without light. Any error in DD-RSH-CAM's gap passes into these energies. Stiff modes rule the phonons' mean energy, so the Huang–Rhys factor is a lower bound. This hybrid's light, as it's calculated here, wasn't checked against measurement.", "Each layer's mean position in its plane was held, since in a supercell one defect can make whole layers slide, as it couldn't in a large crystal. No run was made at a positive charge, since the search stops where PBEsol shows no level of the defect's own for more holes, so such a state isn't ruled out. That near the conduction-band bottom, and at so high a charge, (−1/−2) may not lie in the gap at all, given the error of the correction for the cell's size."]}, "run_times": ["HSE06 single point, with a search for lower states, in our DFT code, 2 runs (54 atoms): 248 to 926 s each on 8 vCPUs (AMD EPYC, Intel Xeon).", "HSE06 relaxation, with a search for lower states, in our DFT code, 4 runs (54 atoms): 422 to 641 s each on 8 vCPUs (Intel Xeon).", "HSE06 band edges of the host in our DFT code, 2 runs (6 atoms): 7 to 14 s each on 16 vCPUs (AMD EPYC, Intel Xeon).", "HSE06 relaxation of the host's own cell in our DFT code (6 atoms): 13 s on 8 vCPUs (AMD EPYC).", "DD-RSH-CAM single point, with a search for lower states, in our DFT code, 2 runs (54 atoms): 315 to 708 s each on 8 vCPUs (AMD EPYC, Intel Xeon).", "DD-RSH-CAM relaxation, with a search for lower states, in our DFT code, 4 runs (54 atoms): 523 to 1,560 s each on 8 vCPUs (Intel Xeon).", "DD-RSH-CAM band edges of the host in our DFT code, 2 runs (6 atoms): 8 to 22 s each on 16 vCPUs (AMD EPYC, Intel Xeon).", "DD-RSH-CAM relaxation of the host's own cell in our DFT code (6 atoms): 11 s on 8 vCPUs (AMD EPYC).", "HSE06 single point of a reference in our DFT code, 2 runs (4 to 32 atoms): 16 to 67 s each on 8 vCPUs (AMD EPYC).", "r²SCAN+rVV10 single point, with a search for lower states, in our DFT code, 3 runs (54 atoms): 56 to 121 s each on 8 vCPUs (AMD EPYC, Intel Xeon).", "r²SCAN+rVV10 single point of a reference in our DFT code, 2 runs (4 to 32 atoms): 9 to 10 s each on 8 vCPUs (Intel Xeon).", "G₀W₀ of the host in our DFT code (6 atoms): 5 s on 32 vCPUs (AMD EPYC).", "G₀W₀ of a doped supercell in our DFT code (54 atoms): 41 s on 16 vCPUs (AMD EPYC)."]}